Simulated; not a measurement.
{"formula": "C5H9N2O8Tb", "space_group": "C222_1", "property": "band gap", "method": {"name": "HSE06, without phonons or spin–orbit coupling", "program": "our DFT code"}, "notes": ["Real 4f levels can lie within the gap, and absorb light below it.", "Coordinates of k are in the reciprocal axes of the conventional cell.", "The remaining notes are on the crystal's structure and ground state.", "Tb is calculated as trivalent, with its 4f electrons held in the core, so their moment and levels are left out. Its PAW file is pslibrary's, regenerated with an added f projector that was set by agreement with VASP."], "structure": {"cell": {"a": 6.628, "b": 18.475, "c": 8.387}, "sites": [["N", "8c", 0.1399, 0.0603, 0.3333], ["H", "4a", 0.2571, 0, 0], ["H", "4b", 0, 0.1521, 0.25], ["H", "4b", 0, 0.8137, 0.25], ["H", "8c", 0.1583, 0.0055, 0.3276], ["H", "8c", 0.1915, 0.2104, 0.0482], ["H", "8c", 0.2365, 0.091, 0.3996], ["Tb", "4b", 0, 0.3568, 0.25], ["C", "4a", 0.4237, 0, 0], ["C", "4b", 0, 0.0932, 0.25], ["C", "4b", 0, 0.8733, 0.25], ["C", "8c", 0.2282, 0.2567, 0.97], ["O", "8c", 0.0142, 0.4495, 0.0692], ["O", "8c", 0.1649, 0.095, 0.7742], ["O", "8c", 0.1751, 0.3185, 0.0158], ["O", "8c", 0.1796, 0.2557, 0.3423]], "relaxed_in": "r²SCAN+rVV10", "starting_structure": "a measured one from the Crystallography Open Database"}, "values": {"band_gap_eV": 6.37, "gap_type": "indirect", "valence_top_at": "Γ", "conduction_bottom_at": "zone-boundary point k = (0.5, 0.5, 0)", "least_direct_gap_eV": 6.43, "least_direct_gap_at": "Γ"}, "ground_state": {"method": "r²SCAN+rVV10", "program": "our DFT code", "energy_above_hull_meV_per_atom": 127, "band_gap_eV": 5.09, "magnetic_order_without_4f_moments": "none"}, "notes_on_the_results": {"notes": ["The remaining notes are on the crystal's structure and ground state.", "Tb's filled 4f level can really lie above the anions' bands, and narrow the gap greatly. Tb₂O₃'s measured optical gap is 3.8 eV (quoted by Gillen et al., arXiv:1208.0503), while in our test HSE06 gave 5.1 with Tb's 4f shell frozen."], "on_the_method": {"known_error": "In our tests on 19 crystals other than halides to which it gave over 6 eV, HSE06 missed the measured gap, mostly an edge of absorption, by 0.65 eV on average, and was usually too narrow."}}, "run_times": {"this_property": ["Our DFT code, HSE06 single point with band energies (50 atoms, 15 k-points, bands at 7 k-points): 5.7 min on 16 vCPUs (AMD EPYC)."]}}